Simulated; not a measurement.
{"formula": "Hf2RhAu3", "space_group": "P4mm", "property": "phonon-limited electrical resistivity", "method": {"name": "Harmonic phonons and their coupling to the electrons by linear response in PBEsol, with spin–orbit coupling, and then the Boltzmann equation, whose result our own script scales to the converged plasma energy", "program": "dft", "known_error": "In our tests on 16 heavy metals it gave 0.6 to 1.3 times the measured resistivities, and typically 0.85 times."}, "notes": ["Its metals are perfectly ordered here, and a real alloy of them may not be. The resistivity is the ordered model's. Scattering by disorder is left out, and can far outweigh the phonons', so the disordered alloy's may be many times higher.", "The mesh of phonons stands for a supercell 13 Å wide. The electrons' smearing of 0.4 eV, with which the phonons were calculated, can hide a weak charge-density wave. For the sums over the Fermi surface, the phonons and their coupling were interpolated onto a much denser mesh.", "The resistivity that is given without an axis is the inverse of the conductivity's mean over directions, the mean free path is a mean too, and the plasma energy a root mean square.", "In our tests on 19 superconductors, which were without spin–orbit coupling, λ in PBEsol missed the value inferred from experiment by a factor of 1.4 on average.", "It's in PBEsol since we don't run r²SCAN's linear response with spin–orbit coupling."], "caution": "Some of these results are doubtful; see the notes after them.", "structure": {"cell": {"a": 3.504, "c": 8.684}, "sites": [["Hf", "1a", 0, 0, 0], ["Hf", "1b", 0.5, 0.5, 0.4803], ["Rh", "1a", 0, 0, 0.331], ["Au", "1a", 0, 0, 0.6572], ["Au", "1b", 0.5, 0.5, 0.1583], ["Au", "1b", 0.5, 0.5, 0.8291]], "relaxed_in": "r²SCAN", "starting_structure": "a calculated one from the Open Quantum Materials Database"}, "values": {"resistivity_300K_microohm_cm": 48, "resistivity_by_axis_300K_microohm_cm": {"a": 36, "c": 160}, "resistivity_rise_300K_percent_per_K": 0.34, "resistivity_77K_microohm_cm": 10, "resistivity_of_8nm_wire_along_best_of_three_axes_300K_microohm_cm": 47, "current_weighted_mean_free_path_300K_nm": 5.1, "drude_lifetime_300K_fs": 9.8, "electronic_thermal_conductivity_by_wiedemann_franz_300K_W_per_m_K": 15, "plasma_energy_eV": 3.2, "plasma_energy_by_axis_eV": {"a": 3.8, "c": 1.7}, "root_mean_square_fermi_speed_1e6_m_per_s": 0.39, "states_of_both_spins_at_fermi_level_per_eV_per_atom": 0.46, "electron_phonon_coupling_lambda": 0.5, "transport_electron_phonon_coupling": 0.48, "phonon_energy_below_which_half_of_the_transport_coupling_lies_meV": 8.7, "phonon_energy_below_which_half_of_the_resistivity_at_77K_lies_meV": 7.7}, "ground_state": {"method": "r²SCAN", "program": "dft", "energy_above_hull_meV_per_atom": 0, "magnetic_order": "none"}, "notes_on_the_results": {"notes": ["The values aren't for the structure given, but for the one to which it relaxes again in PBEsol without spin–orbit coupling, where its volume is 2.0% smaller.", "In μΩ cm, the resistivity is 1207 times the transport coupling, λ_tr, over the square of the plasma energy in eV, times 0.99 for how fully 300 K excites the phonons, and times 0.87 for the rest: the current favours the states that scatter least, and the bands change within kT of the Fermi level. The rise with temperature and the value at 77 K are by Ziman's formula, which at 77 K lay 10 to 80% above the full Boltzmann equation in our tests.", "The wire is a square one along a, the best of three directions at right angles, whose walls scatter every electron diffusely. Wires in other directions may differ: in our two tests on cubic metals, they gave up to 7% more in NiAl, and about twice as much in ReO₃.", "The mean free path isn't scaled to the converged plasma energy, and its convergence with the mesh for the Fermi surface wasn't checked. With an eighth of the points on the mesh for the Fermi surface, the resistivity comes out within 1%, and changes by up to 3% along single directions, and the wire's differs by under 1%. The full mesh's density of states is within 3% of the converged one. The phonons' own mesh wasn't refined. At q = (0, 0, 0.5), q = (0.5, 0, 0.5) and q = (0.5, 0.5, 0.5) in the reciprocal axes of the cell that is given, where a distortion would double the primitive cell, the phonons are merely interpolated, so an instability there could be missed."]}, "run_times": {"this_property": ["PBEsol single point, 2 runs (6 atoms): 6 s (100 k-points) and 9 s (784 k-points) on 4 vCPUs.", "PBEsol relaxation (6 atoms, 384 k-points, 5 steps): 19 s on 4 vCPUs (Intel Xeon 6975P-C).", "PBEsol+SOC DFPT electron–phonon coupling with its ground state, Boltzmann resistivity and Eliashberg equations (6 atoms, 432 k-points, 16-point q-mesh, 8,192-point fine k- and q-mesh): 2.2 h on 60 vCPUs (Intel Xeon).", "Together these used 132 vCPU-hours."]}}